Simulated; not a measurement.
{"formula": "Sm3Os", "space_group": "Pnma", "property": "electric field gradients and quadrupole couplings", "method": {"name": "r²SCAN", "program": "our DFT code", "known_error": "These runs use's own PAW data, which differ from the ground state's."}, "notes": ["The gradients are for atoms at rest. Vzz is the tensor's principal value of largest size. A coupling is the size of eQVzz/h, for the isotope's tabulated quadrupole moment Q (Stone, IAEA, INDC(NDS)-0833, 2021). A site's number counts its element's sites in the structure's order.", "Spin–orbit coupling is left out, which can move the gradients at and beside Os. In our tests it moved some heavy elements' by next to nothing, and Bi's in Bi₂Se₃ by over half.", "We haven't compared a gradient at Os with measurement, so the known error doesn't cover it.", "In our tests on five metals of lanthanides with 4f in the core, each relaxed in both codes, our DFT code's and VASP's gradients at atoms other than the lanthanide and Pt differed by up to a quarter, and small ones and their asymmetries by more.", "Any hyperfine field from the 4f moments of Sm is left out.", "The remaining notes are on the crystal's structure and ground state.", "Sm is calculated as trivalent, with its 4f electrons held in the core, so their moment and levels are left out. Its PAW file is pslibrary's, regenerated with an added f projector that was set by agreement with VASP.", "The ground state's values with spin–orbit coupling are our DFT code's without it, plus the changes that VASP finds in r²SCAN, since our DFT code can't add it with our PAW files that hold 4f electrons in the core."], "caution": "Some of these results are doubtful; see the notes after them.", "structure": {"cell": {"a": 7.435, "b": 9.354, "c": 6.502}, "sites": [["Sm", "4c", 0.0456, 0.25, 0.1345], ["Sm", "8d", 0.1735, 0.0657, 0.6718], ["Os", "4c", 0.3875, 0.25, 0.9611]], "relaxed_in": "r²SCAN", "starting_structure": "a calculated one from the Materials Project"}, "values": {"sites": {"Sm1": {"Vzz_1e21_V_per_m2": null}, "Sm2": {"Vzz_1e21_V_per_m2": null}, "Os": {"Vzz_1e21_V_per_m2": 14.2, "asymmetry": 0.28, "Vzz_axis": "at 14° to its shortest bond (to Sm)", "isotope": "189Os", "quadrupole_coupling_size_MHz": 294, "highest_NQR_line_MHz": 149}}}, "ground_state": {"method": "r²SCAN", "program": "our DFT code", "energy_above_hull_meV_per_atom": 0, "magnetic_order_without_4f_moments": null}, "notes_on_the_results": {"notes": ["In 10²¹ V/m², Vzz comes out as +8.8 (asymmetry 0.79) at Sm1 and −10.4 (asymmetry 0.73) at Sm2. That isn't given as a value, since the 4f electrons are frozen as a round shell, which leaves out their own gradient.", "By Löwdin's projections in our DFT code, Os's d orbitals hold 7.26 electrons, and dxy + dx²−y² − (dxz + dyz)/2 − dz² is −0.01, with z along the axis of Vzz. These counts move charge from anions to cations, so they compare only between sites with like neighbours, and to about 0.03 electron. A positive imbalance makes Vzz more positive, but uneven p orbitals, which aren't counted, often outweigh it."]}, "run_times": {"this_property": ["Our DFT code, r²SCAN single point with electric field gradients (16 atoms, 420 k-points): 2.4 min on 4 vCPUs (Intel Xeon).", "Our DFT code, r²SCAN single point with electric field gradients on a coarser k-mesh as a check (16 atoms, 200 k-points): 97 s on 4 vCPUs (Intel Xeon).", "Our DFT code, r²SCAN single point (16 atoms, 200 k-points): 22 s on 16 vCPUs (AMD EPYC).", "Together these used 22 vCPU-minutes."]}}